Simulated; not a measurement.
{"formula": "C6H14Cl6N2Pt", "space_group": "R-3m", "property": "refractive index and optical absorption", "method": {"name": "r²SCAN+rVV10 by independent particles, moved to HSE06's gap, without excitons, local fields, phonons or spin–orbit coupling", "program": "dft", "known_error": "In our tests on three crystals of molecules or rare-gas atoms the refractive index was 6 to 9% too high, partly because their relaxed cells are denser than the measured ones."}, "notes": ["If p, d or f levels of Pt form a band edge, spin–orbit coupling mixes them, which can brighten a weak or forbidden transition, though not one that parity forbids.", "If this gap lies between the filled and the empty d levels of Pt, excitations within that shell can absorb light far below it.", "The onsets rest on HSE06's gap, which is too narrow in such crystals, and leave out excitons, which lower a real edge and so take back much of that error, or reverse it. In our two tests, that gap lay 0.3 and 0.4 eV above the measured edge of absorption.", "Coordinates of k are in the reciprocal axes of the conventional cell.", "The remaining notes are on the crystal's structure and ground state.", "In a crystal of molecules, the gap in r²SCAN+rVV10 was typically 35 to 45% narrower than by G₀W₀ in our tests.", "With spin–orbit coupling a gap in r²SCAN+rVV10 is usually too narrow, so it needn't be nearer the real one than the gap without."], "caution": "Some of these results are doubtful; see the notes after them.", "structure": {"cell": {"a": 10.186, "c": 21.113}, "sites": [["N", "6c", 0, 0, 0.1894], ["N", "6c", 0, 0, 0.3068], ["H", "6c", 0, 0, 0.1405], ["H", "6c", 0, 0, 0.3556], ["H", "36i", 0.0216, 0.2163, 0.6961], ["H", "36i", 0.0193, 0.2141, 0.8074], ["Pt", "3a", 0, 0, 0], ["Pt", "3b", 0, 0, 0.5], ["C", "18h", 0.0804, 0.9196, 0.7882], ["C", "18h", 0.0805, 0.9195, 0.7157], ["Cl", "18h", 0.1074, 0.8926, 0.0645], ["Cl", "18h", 0.1068, 0.8932, 0.4352]], "relaxed_in": "r²SCAN+rVV10", "starting_structure": "a measured one from the Crystallography Open Database"}, "values": {"refractive_index_at_long_wavelengths": 1.88, "electronic_permittivity": 3.52, "refractive_index_at_589_nm": 1.93, "birefringence_at_long_wavelengths": 0.003, "birefringence_at_589_nm": 0.002, "abbe_number": 20, "onset_of_direct_absorption_at_1_per_μm_eV": 3.82, "onset_above_band_gap_eV": 0.49, "onset_of_direct_absorption_at_10_per_μm_eV": 4.03, "direct_absorption_at_589_nm_per_μm": 0, "efficiency_of_an_ideal_solar_cell_0.5_μm_thick_by_direct_absorption_percent": 0.7}, "ground_state": {"method": "r²SCAN+rVV10", "program": "dft", "energy_above_hull_meV_per_atom": 128, "magnetic_order": "none"}, "notes_on_the_results": {"notes": ["Every transition is moved up by 1.12 eV, which makes the least direct gap 3.36 eV, as in HSE06. The band gap in HSE06 is 3.33 eV, and without phonons nothing is absorbed between the two.", "The transition across r²SCAN+rVV10's least direct gap, at the zone-boundary point k = (0, 0.5, 1), is forbidden or nearly so: its Kane energy 2|p|²/m is under 0.01 eV. The first transition at that point whose mean Kane energy is 1 eV or more lies 1.17 eV higher.", "Direct absorption that is under 1 per μm, but can still matter in a thick piece, begins at the least direct gap of 3.36 eV.", "The polarisations' onsets lie close together: their spread, from where one reaches 1 per μm to where all do, is 0.07 eV.", "Up to 10 eV, the mean ε₂, smoothed by 0.1 eV, has peaks of 4.5 at 4.7 eV and 8.4 at 6.4 eV.", "Spin–orbit coupling, which is left out, narrows the least direct gap by 0.09 eV, and may move the onsets by as much."]}, "run_times": {"this_property": ["HSE06 single point with band energies (58 atoms, 3×3×3 k-mesh, bands at 3 k-points): 2.2 min on 16 vCPUs (Intel Xeon).", "r²SCAN+rVV10 single point with independent-particle optics (58 atoms, 3×3×3 k-mesh, 266 bands, k·p interpolation between the k-points): 30 s on 16 vCPUs (AMD EPYC).", "r²SCAN+rVV10 single point with independent-particle optics (58 atoms, 3×3×3 k-mesh, 1 k-point for the optics, 87 empty bands): 33 s on 16 vCPUs (Intel Xeon).", "Together these used 53 vCPU-minutes."]}}